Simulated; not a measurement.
{"material": "amorphous Hf₀.₉B₀.₁O₁.₉₅ on monolayer MoS₂", "family": "amorphous insulators on monolayer channels", "design": {"channel": "MoS2", "host": "Hf", "guest": "B", "share": 0.1, "nitrogen": 0}, "what": "one periodic stack of amorphous Hf₀.₉B₀.₁O₁.₉₅ and monolayer MoS₂, with two interfaces", "formula": "Hf34Mo12B4H8O78S24", "method": "A stack is periodic, with one perfect trigonal prismatic sheet of 12 formula units between the two faces of a film of the insulator. The film was melted and quenched alone by the learned potential PET-MAD, with every mass set to 25 u, and four hydrogens on each face, which extra anions balance (two H₂O in an oxide). Restraints kept it within 21 Å, the anions apart, and each hydrogen on an anion near its face. That potential, with D3's dispersion, laid the sheet on the film and set the stack's height. Then r²SCAN+rVV10 relaxed its atoms for up to about eight steps at Γ, and r²SCAN at one other k-point lined up the sheet and the film's middle by the potentials at their atoms. The insulator's edges are medians over 6 cells of the glass alone, which PET-MAD quenched and r²SCAN relaxed. They are from PBE0 with 1/ε∞ of exact exchange, in one snapshot of PET-MAD's zero-point and 300 K vibrations. The sheet is cut from the 2H crystal, as r²SCAN+rVV10 relaxes that. Its edges are the free sheet's in HSE06, each moved as spin–orbit coupling moves r²SCAN's. The code is our DFT code, but for the crystal, the spin–orbit shifts and the glass's ε∞, which are VASP's.", "check_against_measurements": {"summary": "This method failed its check, against 20 barriers for holes by photoemission on MoS₂ and WS₂ of one or more layers. A change of insulator was 1.31 eV off (root mean square), where 0.5 was allowed and predicting no change gives 1.28. The values were 1.0 eV off, and the worst, one each of TiO₂ and ZnO, 2.5 eV. Three changes of channel on silica were 0.95 eV off, against 0.57. Six conduction edges by internal photoemission were from 0.4 eV too low to 1.4 eV too high. These figures are from before hydrogen was tethered to the anions in the melt. The channel's gap, which the barrier for electrons subtracts, is unchecked, as are the density, the permittivity and the bonds.", "properties": {}}, "caveats": ["The barriers rest on the dipoles of the film's faces, which the potential and the assumed amount of hydrogen set, and the standard errors leave that out. The potential feels no long-range field, and nothing keeps a film unpolarised. So a stack's barriers are for the film's middle, between faces whose own can differ by 2 eV. An insulator that is grown on a sheet may meet it quite differently, and its screening of the sheet's gap isn't included.", "A stack has a gap if r²SCAN gives it over 0.3 eV at its one k-point. The others are averaged in, and the mean is unsound if they are the majority.", "By our own rule, a cell is partly crystallised if its cations' strongest Bragg peak is over half a perfect crystal's. Glassy ones have 0.15 to 0.4 of it, and some lie between.", "The hybrid's gaps of these glasses can miss those of real films by about 2 eV either way. Silica's is 9.9 eV against a measured 8.9 (Afanas'ev and Stesmans, 2000).", "The quick quench leaves defects in some films, such as molecules of water, or silicon with under four anions."], "against_photoemission": "This very pair wasn't compared. In the check's HfO₂ on multilayer MoS₂, the barrier for holes is 0.19 eV above the median of 2 series of measurements (whose values span 0.2 eV). This design may miss by another amount.", "this_stack": {"electron_barrier_ev": 2.33, "hole_barrier_ev": 1.848, "r2scan_gap_at_one_k_point_ev": 2.127}, "mean_of_all_stacks": {"electron_barrier_ev": 2.226, "hole_barrier_ev": 1.955, "percent_with_a_gap": 100.0}, "partly_crystallised": false, "strongest_bragg_peak_of_the_cations": 0.311, "closest_pair_across_without_hydrogen": {"atoms": "S–O", "angstrom": 2.96}, "hydrogens_on_no_anion": 0, "oxygens_with_two_or_more_hydrogens": 0, "quench_ps": 13.8, "structure_from_learned_potential": {"lattice_angstrom": [[11.0, 0.0, 0.0], [-5.5, 9.526, 0.0], [0.0, 0.0, 25.607]], "sites_fractional": [["Mo", 0.165, 0.677, 0.0594], ["S", 0.8304, 0.3445, 0.9983], ["S", 0.8309, 0.3437, 0.1189], ["Mo", 0.3307, 0.0101, 0.0589], ["S", 0.9966, 0.6765, 0.0006], ["S", 0.9973, 0.6772, 0.12], ["Mo", 0.1639, 0.1774, 0.0583], ["S", 0.8315, 0.8441, 0.9983], ["S", 0.8295, 0.8442, 0.1199], ["Mo", 0.3314, 0.5124, 0.0575], ["S", 0.997, 0.1768, 0.9978], ["S", 0.998, 0.1777, 0.1192], ["Mo", 0.4982, 0.8439, 0.0584], ["S", 0.1633, 0.5115, 0.9976], ["S", 0.1651, 0.5101, 0.1193], ["Mo", 0.4978, 0.3446, 0.0582], ["S", 0.1636, 0.0094, 0.9984], ["S", 0.1648, 0.0122, 0.1198], ["Mo", 0.6643, 0.6777, 0.0587], ["S", 0.3308, 0.344, 0.9972], ["S", 0.3308, 0.347, 0.1177], ["Mo", 0.8306, 0.0103, 0.0588], ["S", 0.4995, 0.6788, 0.9973], ["S", 0.4974, 0.6775, 0.1189], ["Mo", 0.6641, 0.1763, 0.0586], ["S", 0.3304, 0.8434, 0.9983], ["S", 0.3322, 0.8443, 0.1196], ["Mo", 0.829, 0.5098, 0.0595], ["S", 0.4972, 0.1764, 0.9979], ["S", 0.4977, 0.1779, 0.1192], ["Mo", 0.9969, 0.8445, 0.0596], ["S", 0.6651, 0.5114, 0.9981], ["S", 0.6624, 0.5109, 0.1195], ["Mo", 0.9978, 0.344, 0.0584], ["S", 0.6648, 0.0104, 0.9979], ["S", 0.6639, 0.01, 0.1193], ["Hf", 0.1731, 0.3619, 0.3862], ["B", 0.9791, 0.0684, 0.7166], ["O", 0.5977, 0.9426, 0.6675], ["O", 0.4069, 0.1925, 0.7431], ["Hf", 0.4227, 0.2913, 0.481], ["O", 0.3037, 0.5713, 0.377], ["Hf", 0.0521, 0.4287, 0.609], ["Hf", 0.5311, 0.7388, 0.6881], ["O", 0.4844, 0.7195, 0.612], ["O", 0.3398, 0.5218, 0.2333], ["O", 0.3856, 0.6045, 0.5107], ["O", 0.5553, 0.3744, 0.412], ["Hf", 0.1154, 0.0523, 0.4331], ["Hf", 0.3764, 0.5773, 0.793], ["O", 0.7666, 0.5653, 0.6844], ["Hf", 0.54, 0.5996, 0.563], ["O", 0.8413, 0.7483, 0.7946], ["O", 0.6137, 0.0863, 0.5904], ["Hf", 0.2352, 0.1674, 0.2874], ["O", 0.8462, 0.7643, 0.2847], ["O", 0.3319, 0.1214, 0.4308], ["O", 0.0025, 0.8438, 0.5857], ["O", 0.087, 0.1655, 0.7483], ["O", 0.6023, 0.6089, 0.306], ["Hf", 0.5022, 0.1788, 0.3766], ["O", 0.4908, 0.9047, 0.5178], ["Hf", 0.1821, 0.7151, 0.7161], ["O", 0.5523, 0.4984, 0.4961], ["O", 0.0493, 0.7571, 0.6729], ["O", 0.0019, 0.9629, 0.7006], ["O", 0.4223, 0.443, 0.611], ["O", 0.3002, 0.8282, 0.6539], ["Hf", 0.0238, 0.7811, 0.8145], ["Hf", 0.411, 0.577, 0.3037], ["O", 0.2899, 0.1635, 0.6658], ["O", 0.3705, 0.6657, 0.8573], ["Hf", 0.872, 0.7745, 0.6548], ["O", 0.7014, 0.3899, 0.5604], ["Hf", 0.4529, 0.891, 0.5997], ["Hf", 0.6616, 0.1065, 0.5113], ["Hf", 0.7383, 0.403, 0.6357], ["O", 0.8273, 0.691, 0.4944], ["O", 0.3248, 0.2441, 0.2188], ["O", 0.8431, 0.1391, 0.5518], ["O", 0.106, 0.5191, 0.6856], ["B", 0.7415, 0.6616, 0.3136], ["O", 0.5175, 0.1571, 0.4891], ["O", 0.0868, 0.428, 0.4456], ["O", 0.1272, 0.9466, 0.2667], ["O", 0.1191, 0.0063, 0.8184], ["O", 0.1359, 0.9037, 0.4671], ["O", 0.5471, 0.2782, 0.6648], ["O", 0.1432, 0.0428, 0.355], ["O", 0.3009, 0.9201, 0.56], ["O", 0.8376, 0.4995, 0.4442], ["O", 0.7304, 0.6685, 0.5942], ["O", 0.3038, 0.7458, 0.4511], ["O", 0.1052, 0.2981, 0.6503], ["O", 0.2098, 0.6191, 0.5848], ["O", 0.1911, 0.4267, 0.7788], ["O", 0.7716, 0.0101, 0.3291], ["Hf", 0.3284, 0.9496, 0.477], ["O", 0.8982, 0.3614, 0.7607], ["O", 0.6716, 0.9798, 0.4493], ["O", 0.8824, 0.1062, 0.7045], ["O", 0.7083, 0.2472, 0.3637], ["O", 0.9793, 0.4203, 0.5317], ["O", 0.7615, 0.4681, 0.7818], ["O", 0.4886, 0.56, 0.7301], ["O", 0.85, 0.2983, 0.6436], ["O", 0.3744, 0.7194, 0.7398], ["Hf", 0.1866, 0.5772, 0.505], ["O", 0.8218, 0.2406, 0.4633], ["O", 0.9411, 0.5576, 0.6043], ["Hf", 0.0107, 0.8351, 0.334], ["Hf", 0.9967, 0.2377, 0.4967], ["Hf", 0.3019, 0.7642, 0.3661], ["O", 0.419, 0.9631, 0.395], ["Hf", 0.7803, 0.0814, 0.6318], ["B", 0.4249, 0.2186, 0.6902], ["Hf", 0.5177, 0.7721, 0.467], ["O", 0.1947, 0.8773, 0.7617], ["O", 0.9848, 0.0395, 0.4994], ["Hf", 0.8616, 0.8622, 0.5407], ["Hf", 0.8745, 0.5428, 0.5245], ["O", 0.3031, 0.2009, 0.5424], ["Hf", 0.203, 0.0605, 0.7421], ["O", 0.2936, 0.3593, 0.3279], ["O", 0.0537, 0.172, 0.2741], ["O", 0.147, 0.3446, 0.5529], ["O", 0.0846, 0.6855, 0.5181], ["O", 0.6375, 0.7348, 0.4149], ["Hf", 0.7964, 0.9581, 0.3975], ["Hf", 0.2517, 0.2712, 0.6045], ["O", 0.6558, 0.7942, 0.523], ["Hf", 0.898, 0.1906, 0.2945], ["Hf", 0.8746, 0.3667, 0.4039], ["Hf", 0.7001, 0.5819, 0.4298], ["Hf", 0.1302, 0.7635, 0.5972], ["B", 0.8853, 0.4744, 0.7726], ["O", 0.0124, 0.6102, 0.7737], ["O", 0.792, 0.623, 0.3573], ["Hf", 0.0433, 0.333, 0.7266], ["O", 0.117, 0.7371, 0.3488], ["O", 0.5435, 0.5478, 0.8212], ["O", 0.7217, 0.7704, 0.7047], ["O", 0.4084, 0.7575, 0.3066], ["O", 0.8383, 0.9389, 0.613], ["Hf", 0.6867, 0.5914, 0.7556], ["O", 0.0436, 0.738, 0.8842], ["O", 0.235, 0.2826, 0.4479], ["O", 0.8109, 0.2243, 0.236], ["O", 0.0026, 0.3569, 0.3457], ["O", 0.4179, 0.1802, 0.3131], ["O", 0.9249, 0.8784, 0.4003], ["O", 0.9824, 0.1522, 0.4122], ["H", 0.0875, 0.9134, 0.2326], ["H", 0.4184, 0.2617, 0.2129], ["H", 0.8136, 0.2576, 0.2012], ["H", 0.3267, 0.4346, 0.2189], ["H", 0.072, 0.0526, 0.8325], ["H", 0.5747, 0.5645, 0.8569], ["H", 0.0245, 0.7077, 0.92], ["H", 0.3616, 0.7087, 0.8883]]}, "structure_after_r2scan": {"lattice_angstrom": [[11.0, 0.0, 0.0], [-5.5, 9.526, 0.0], [0.0, 0.0, 25.607]], "sites_fractional": [["Mo", 0.1262, 0.701, 0.0615], ["S", 0.7932, 0.3688, 0.0001], ["S", 0.7923, 0.3667, 0.1218], ["Mo", 0.2922, 0.0341, 0.0609], ["S", 0.958, 0.7006, 0.0017], ["S", 0.9591, 0.7013, 0.1227], ["Mo", 0.1261, 0.2012, 0.0606], ["S", 0.7929, 0.8679, 0.0002], ["S", 0.7921, 0.8683, 0.1224], ["Mo", 0.2925, 0.535, 0.0603], ["S", 0.9592, 0.2013, 0.9999], ["S", 0.9602, 0.2012, 0.1218], ["Mo", 0.4594, 0.8682, 0.0608], ["S", 0.1256, 0.5352, 0.9998], ["S", 0.1268, 0.5342, 0.1222], ["Mo", 0.4589, 0.368, 0.0605], ["S", 0.1254, 0.0337, 1.0], ["S", 0.1265, 0.0355, 0.1222], ["Mo", 0.6259, 0.7014, 0.0611], ["S", 0.2925, 0.368, 0.9993], ["S", 0.2921, 0.3688, 0.1208], ["Mo", 0.7926, 0.0346, 0.061], ["S", 0.46, 0.702, 0.9997], ["S", 0.4587, 0.7012, 0.1218], ["Mo", 0.6263, 0.2007, 0.0604], ["S", 0.2919, 0.8672, 0.0001], ["S", 0.2931, 0.8682, 0.1222], ["Mo", 0.7914, 0.5339, 0.0617], ["S", 0.4588, 0.2006, 0.9997], ["S", 0.4605, 0.2011, 0.1209], ["Mo", 0.9592, 0.8686, 0.0616], ["S", 0.6264, 0.535, 0.0001], ["S", 0.6241, 0.5339, 0.1223], ["Mo", 0.96, 0.3682, 0.0609], ["S", 0.6262, 0.0341, 0.9997], ["S", 0.6259, 0.0345, 0.1219], ["Hf", 0.1826, 0.3553, 0.3854], ["B", 0.9914, 0.0588, 0.7154], ["O", 0.6102, 0.9342, 0.6671], ["O", 0.4168, 0.1838, 0.7415], ["Hf", 0.4348, 0.2853, 0.4801], ["O", 0.3107, 0.5648, 0.3762], ["Hf", 0.0631, 0.4206, 0.6076], ["Hf", 0.5449, 0.7324, 0.6876], ["O", 0.4976, 0.7113, 0.6118], ["O", 0.3485, 0.5181, 0.2346], ["O", 0.399, 0.599, 0.5101], ["O", 0.566, 0.3682, 0.4109], ["Hf", 0.1276, 0.0474, 0.4328], ["Hf", 0.3875, 0.5645, 0.7909], ["O", 0.7801, 0.5552, 0.6837], ["Hf", 0.5517, 0.5923, 0.5622], ["O", 0.8558, 0.7388, 0.7926], ["O", 0.6262, 0.08, 0.5911], ["Hf", 0.2441, 0.1632, 0.2872], ["O", 0.856, 0.7599, 0.2836], ["O", 0.3438, 0.116, 0.4295], ["O", 0.0129, 0.8335, 0.5845], ["O", 0.099, 0.1552, 0.7474], ["O", 0.6128, 0.6019, 0.3067], ["Hf", 0.5119, 0.1731, 0.3752], ["O", 0.5056, 0.9012, 0.5182], ["Hf", 0.1945, 0.7053, 0.7154], ["O", 0.5647, 0.492, 0.4954], ["O", 0.0625, 0.7482, 0.672], ["O", 0.0143, 0.954, 0.6984], ["O", 0.4321, 0.4344, 0.6098], ["O", 0.3121, 0.8174, 0.6532], ["Hf", 0.0361, 0.7711, 0.814], ["Hf", 0.4225, 0.5731, 0.3046], ["O", 0.3012, 0.1554, 0.6637], ["O", 0.3809, 0.6509, 0.8556], ["Hf", 0.8838, 0.7636, 0.6537], ["O", 0.7151, 0.3748, 0.5582], ["Hf", 0.4657, 0.8833, 0.5995], ["Hf", 0.6739, 0.105, 0.512], ["Hf", 0.7502, 0.3927, 0.6341], ["O", 0.8387, 0.6841, 0.4933], ["O", 0.3296, 0.2466, 0.2183], ["O", 0.8566, 0.135, 0.5521], ["O", 0.1183, 0.5094, 0.6846], ["B", 0.7529, 0.6573, 0.3132], ["O", 0.5273, 0.151, 0.4888], ["O", 0.0971, 0.4223, 0.4447], ["O", 0.1342, 0.9426, 0.2656], ["O", 0.1282, 0.9954, 0.8171], ["O", 0.1483, 0.9004, 0.4681], ["O", 0.5583, 0.2719, 0.6634], ["O", 0.1539, 0.0383, 0.3545], ["O", 0.3135, 0.9126, 0.5596], ["O", 0.8468, 0.4919, 0.4436], ["O", 0.7421, 0.6555, 0.593], ["O", 0.318, 0.7419, 0.451], ["O", 0.1139, 0.2866, 0.6483], ["O", 0.2215, 0.6112, 0.5841], ["O", 0.2014, 0.4161, 0.7772], ["O", 0.7834, 0.0063, 0.3292], ["Hf", 0.3405, 0.9444, 0.4767], ["O", 0.9105, 0.3521, 0.76], ["O", 0.6855, 0.9765, 0.4498], ["O", 0.894, 0.0961, 0.7036], ["O", 0.7187, 0.2401, 0.3635], ["O", 0.9915, 0.4139, 0.531], ["O", 0.7744, 0.4594, 0.782], ["O", 0.5011, 0.5509, 0.7285], ["O", 0.8626, 0.2906, 0.644], ["O", 0.386, 0.7088, 0.7391], ["Hf", 0.1998, 0.5701, 0.5042], ["O", 0.833, 0.236, 0.4633], ["O", 0.9518, 0.5493, 0.6034], ["Hf", 0.0206, 0.8301, 0.3335], ["Hf", 0.0078, 0.2318, 0.4959], ["Hf", 0.3137, 0.76, 0.366], ["O", 0.4305, 0.9586, 0.3946], ["Hf", 0.7932, 0.0732, 0.6311], ["B", 0.4353, 0.2109, 0.6885], ["Hf", 0.532, 0.7691, 0.4672], ["O", 0.207, 0.8675, 0.7613], ["O", 0.9949, 0.0333, 0.4988], ["Hf", 0.8747, 0.8551, 0.5395], ["Hf", 0.8864, 0.5359, 0.5237], ["O", 0.3117, 0.1919, 0.5406], ["Hf", 0.2133, 0.0488, 0.7406], ["O", 0.3051, 0.3542, 0.3277], ["O", 0.0621, 0.1692, 0.2746], ["O", 0.1606, 0.3407, 0.5511], ["O", 0.0965, 0.6774, 0.5171], ["O", 0.6489, 0.7297, 0.4147], ["Hf", 0.8082, 0.954, 0.3974], ["Hf", 0.2624, 0.2631, 0.6027], ["O", 0.6686, 0.787, 0.5228], ["Hf", 0.9051, 0.1865, 0.2937], ["Hf", 0.8847, 0.3599, 0.4036], ["Hf", 0.7117, 0.576, 0.4293], ["Hf", 0.143, 0.7559, 0.5962], ["B", 0.898, 0.4653, 0.7722], ["O", 0.0254, 0.6006, 0.7732], ["O", 0.8064, 0.6205, 0.3567], ["Hf", 0.0534, 0.3229, 0.725], ["O", 0.1301, 0.7354, 0.3482], ["O", 0.5546, 0.5338, 0.8194], ["O", 0.7338, 0.76, 0.7039], ["O", 0.4236, 0.7552, 0.3076], ["O", 0.8472, 0.9277, 0.6119], ["Hf", 0.6991, 0.5808, 0.7543], ["O", 0.053, 0.7272, 0.8845], ["O", 0.2458, 0.2767, 0.447], ["O", 0.8218, 0.2305, 0.2365], ["O", 0.0117, 0.349, 0.3451], ["O", 0.4267, 0.1732, 0.3118], ["O", 0.9372, 0.8745, 0.4003], ["O", 0.9931, 0.1474, 0.4123], ["H", 0.0876, 0.9106, 0.2325], ["H", 0.4216, 0.2622, 0.21], ["H", 0.8072, 0.2717, 0.206], ["H", 0.3326, 0.4289, 0.2208], ["H", 0.0813, 0.0429, 0.8304], ["H", 0.5806, 0.5383, 0.8555], ["H", 0.0152, 0.7041, 0.9193], ["H", 0.4052, 0.7075, 0.8863]]}, "definitions": "The barrier for holes is the channel's valence edge less the insulator's, and that for electrons is the insulator's conduction edge less the channel's. By our own rule, the glass's valence edge passes over one filled level for every 20 anions, which in oxides usually puts it 0.2 to 0.7 eV under the highest, and with nitrogen can put it further. Its conduction edge passes over up to as many empty levels that are spread over fewer than ten atoms.", "run_times": ["r²SCAN and HSE06 on the channel in our DFT code, 2 runs (3 to 12 atoms): 8 to 30 s each on 16 vCPUs (AMD EPYC, Intel Xeon).", "melt, quench and vibrations of the glass with PET-MAD, 6 runs (103 atoms): 1,745 to 2,161 s each on 4 vCPUs (AMD EPYC).", "r²SCAN relaxation of the glass in our DFT code, 6 runs (103 atoms): 133 to 695 s each on 16 vCPUs (AMD EPYC, Intel Xeon).", "levels of the glass in our DFT code, once with HSE06 and twice with dielectric-dependent PBE0, 6 runs (103 atoms): 471 to 980 s each on 16 vCPUs (AMD EPYC).", "melt and quench of the film with PET-MAD, 16 runs (124 atoms): 748 to 2,413 s each on 4 vCPUs (AMD EPYC, Intel Xeon).", "relaxation of the sheet on the film with PET-MAD and D3, 16 runs (160 atoms): 231 to 644 s each on 4 vCPUs (AMD EPYC, Intel Xeon).", "r²SCAN+rVV10 relaxation of the stack in our DFT code, 15 runs (160 atoms): 90 to 228 s each on 16 vCPUs (AMD EPYC, Intel Xeon).", "r²SCAN+rVV10 relaxation of the stack in our DFT code, with no result as it stopped with an error, 2 runs: 203 s each on 16 vCPUs (Intel Xeon)."]}